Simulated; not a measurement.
{"formula": "RbI3", "space_group": "Pnma", "property": "point defect", "of": {"defect": "I vacancy", "site": ["I", "4c", 0.3428, 0.25, 0.3468]}, "method": {"name": "HSE06 supercell at one k-point, with the atoms held where r²SCAN+rVV10 left them after a search in PBEsol, and corrected for its size", "program": "VASP 6.6.1, with our DFT code for the band gap and the permittivities, and pydefect 0.10.1 for the correction", "known_error": "Seven anion vacancies' levels were 0.5 eV from measured ones on average."}, "notes": ["Only the nearest neighbours are listed, so longer bonds may be left out.", "The remaining notes are on the crystal's structure and ground state.", "The gap of a halide in r²SCAN+rVV10 is typically 25 to 35% too narrow, by our tests.", "With spin–orbit coupling a gap in r²SCAN+rVV10 is usually too narrow, so it needn't be nearer the real one than the gap without."], "caution": "Some of these results are doubtful; see the notes after them.", "structure": {"cell": {"a": 10.742, "b": 6.556, "c": 9.73}, "sites": [["Rb", "4c", 0.1695, 0.25, 0.0272], ["I", "4c", 0.1253, 0.25, 0.5443], ["I", "4c", 0.3428, 0.25, 0.3468], ["I", "4c", 0.4228, 0.25, 0.7625]], "relaxed_in": "r²SCAN+rVV10", "starting_structure": "a calculated one from the Materials Project"}, "values": {"host_band_gap_eV": 2.58, "stable_charges": [1, 0, -1], "transition_levels": [{"charges": "+1/0", "above_valence_band_eV": 1.2, "below_conduction_band_eV": 1.38}, {"charges": "0/-1", "above_valence_band_eV": 1.3, "below_conduction_band_eV": 1.28}]}, "ground_state": {"method": "r²SCAN+rVV10", "program": "our DFT code", "energy_above_hull_meV_per_atom": 0, "magnetic_order": "none"}, "notes_on_the_results": {"notes": ["From another starting structure this defect rearranged the whole cell, so a lower form exists, its energies are upper limits, and its levels may be wrong.", "Charges from +3 to −1 were calculated, in a supercell of 48 atoms whose images lie 9.7 Å apart. There, at one mean-value k-point, away from Γ, VASP relaxed eleven defect structures with PBEsol, and then, with r²SCAN+rVV10, the best at each charge that the defect held. A relaxation stops, often at its first step in the second functional, once it is predicted to gain under 4 meV more in the first or 8 meV in the second, and that gain is counted. One that runs out of steps may have up to 50 meV left. The size correction (after Kumagai and Oba) uses a static permittivity of 4.9 to 10.8 by axis. Of three sites it is on the one that is lowest at a charge of +1, by 0.02 and 0.10 eV in PBEsol. Its other charges were started only there, and on another site its levels may differ.", "VASP then ran HSE06 on three of the defect's structures and on the perfect cell, with the atoms held. Those are the states that were stable in r²SCAN or might become so, and the hybrid hasn't tested any other charge. The valence-band top is the perfect cell's highest level, moved by r²SCAN's step from its k-point to the true top, and the gap of 2.6 eV is HSE06's by our DFT code. These values leave out spin–orbit coupling, which narrows the ground state's gap by 0.15 eV.", "As the Fermi level rises through the gap, the defect's charge goes from +1 to 0, then −1. (+1/0) lies 1.20 eV above the valence-band top and 1.38 eV below the conduction-band bottom. (0/−1) lies 1.30 eV above the valence-band top and 1.28 eV below the conduction-band bottom.", "Counting from the valence-band top, the study from r²SCAN+rVV10's energies, in the same gap, has (+1/0) at 0.99 eV; (0/−1) at 1.28 eV.", "At a charge of +1, its nearest I (at first 3.02 Å away) moves about 0.25 Å outwards, and its nearest Rb (at first 3.62 Å away) moves about 0.5 Å inwards, and two I have formed a bond of 3.10 Å. At a charge of 0, with one unpaired electron and 94% of the atoms' spin on two I, its nearest I (at first 3.02 Å away) moves about 0.45 Å inwards, and its nearest Rb (at first 3.62 Å away) moves about 0.15 Å inwards. At a charge of −1, one I atom nearby moves 1.4 Å, to lie between two empty sites, and then has 1 I at 3.22 Å and 3 Rb at 3.59 to 3.93 Å.", "The charge 0 is stable by only 0.05 eV, which is within this method's error, so it may not be stable at all. HSE06 often makes so wide a gap too narrow, by a few tenths of an eV or, in the widest, by over 2 eV, so levels may lie further from one edge or both than is given, and one just inside the true gap may be missed.", "The remark that a lower form exists rests on a run at a charge of −3, beyond the charges that were calculated here. So a further charge may be stable, but that doesn't show a lower form at any of these."]}, "run_times": {"this_property": ["Our DFT code, r²SCAN single point, 2 runs (16 atoms): 20 s (16 k-points) and 33 s (60 k-points) on 4 vCPUs (AMD EPYC).", "Our DFT code, r²SCAN single point with band energies, 3 runs (16 atoms, 16 k-points): from 17 s (bands at 27 k-points) to 28 s (bands at 54 k-points) on 16 vCPUs (AMD EPYC), summing to 71 s.", "Our DFT code, r²SCAN single point with band energies (16 atoms, 16 k-points, bands at 4 k-points): 17 s on 4 vCPUs (AMD EPYC).", "Our DFT code, HSE06 single point with band energies (16 atoms, 16 k-points, bands at 3 k-points): 3.0 min on 32 vCPUs (AMD EPYC).", "Our DFT code, r²SCAN single point with band energies (16 atoms, 45 k-points, bands at 4 k-points): 22 s on 4 vCPUs (AMD EPYC).", "Our DFT code, r²SCAN DFPT Γ-point phonons, permittivity and Born charges with their ground state (16 atoms, 24 k-points, further k-points of its own for the field's response): 46 s on 16 vCPUs (AMD EPYC).", "pydefect, finite-size charge corrections, 12 runs: 2 to 3 s each on 4 vCPUs (AMD EPYC), summing to 31 s.", "Its runs, timed or not, include those on the perfect crystal, and the semilocal search for the defect's structures."]}}